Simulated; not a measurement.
{"formula": "CsNaTe", "space_group": "P4/nmm", "property": "point defect", "of": {"defect": "Cs vacancy"}, "method": {"name": "HSE06 supercell at one k-point, with the atoms held where r²SCAN+rVV10 left them after a search in PBEsol, and corrected for its size", "program": "VASP 6.6.1, with our DFT code for the band gap and the permittivities, and pydefect 0.10.1 for the correction", "known_error": "This sort of defect wasn't checked systematically, but donors' levels deeper than 0.1 eV were 0.3 eV from measured ones on average, and anion vacancies' 0.5 eV; it binds localised holes less deeply than our study in r²SCAN, by up to 2 eV in the widest gaps."}, "notes": ["Charges from +1 to −1 were calculated, in a supercell of 48 atoms whose images lie 13.6 Å apart. There, at one mean-value k-point, away from Γ, VASP relaxed five defect structures with PBEsol, and then, with r²SCAN+rVV10, the best at each charge that the defect held. A relaxation stops, often at its first step in the second functional, once it is predicted to gain under 4 meV more in the first or 8 meV in the second, and that gain is counted. One that runs out of steps may have up to 50 meV left. The size correction (after Kumagai and Oba) uses a static permittivity of 7.3 to 7.6 by axis.", "The remaining notes are on the crystal's structure and ground state.", "The gap in r²SCAN+rVV10 is typically 20 to 30% too narrow, by our tests.", "With spin–orbit coupling a gap in r²SCAN+rVV10 is usually too narrow, so it needn't be nearer the real one than the gap without."], "caution": "Some of these results are doubtful; see the notes after them.", "structure": {"origin_choice": 2, "cell": {"a": 5.278, "c": 8.508}, "sites": [["Cs", "2c", 0.25, 0.25, 0.3449], ["Na", "2a", 0.75, 0.25, 0], ["Te", "2c", 0.25, 0.25, 0.7998]], "relaxed_in": "r²SCAN+rVV10", "starting_structure": "a calculated one from the Materials Project"}, "values": {"host_band_gap_eV": 2.9, "stable_charges": [0, -1], "further_charges_may_be_stable": true, "transition_levels": [{"charges": "0/-1", "above_valence_band_eV": null, "below_conduction_band_eV": null}]}, "ground_state": {"method": "r²SCAN+rVV10", "program": "our DFT code", "energy_above_hull_meV_per_atom": 0, "magnetic_order": "none"}, "notes_on_the_results": {"notes": ["VASP then ran HSE06 on two of the defect's structures and on the perfect cell, with the atoms held. Those are the states that were stable in r²SCAN or might become so, and the hybrid hasn't tested any other charge. The valence-band top is the perfect cell's highest level, moved by r²SCAN's step from its k-point to the true top, and the gap of 2.9 eV is HSE06's by our DFT code. These values leave out spin–orbit coupling, which narrows the ground state's gap by 0.25 eV.", "As the Fermi level rises through the gap, the defect's charge goes from 0 to −1. (0/−1) isn't settled: at a charge of 0, the study in r²SCAN, with self-interaction taken out, traps its hole, and the hybrid binds it less than that study does, and by under 0.6 eV if at all, on a structure from that study. It isn't known whether the defect can turn positive.", "Counting from the valence-band top, the study from r²SCAN+rVV10's energies, in the same gap, has (0/−1) at 0.55 eV. That study's energy at a charge of 0 isn't plain r²SCAN's, whose self-interaction tends to spread a carrier. The trapped hole's energy is taken from its orbital, as calculated in the same structure without that carrier.", "At a charge of −1, its 6 nearest Te (at first 3.87 to 4.64 Å away) move about 0.1 Å outwards, its 4 nearest Na (at first 3.95 Å away) move about 0.15 Å inwards, and its 4 nearest Cs (at first 4.57 Å away) move about 0.2 Å inwards.", "In HSE06 some of the charge is in a band at a charge of 0, so that state is left out.", "With self-interaction taken out, the study in r²SCAN traps a hole 0.55 eV from the valence-band top, at a charge of 0. Methods can differ by half an eV or more on such a carrier, even on one structure.", "These further numbers aren't settled. A state at a charge of 0 isn't counted, since some of the charge is in a band. If it is counted, then by HSE06's own states, at 0 and −1, (0/−1) lies 0.10 eV above the valence-band top. The energy of so spread a hole depends on the cell. At its one k-point, the perfect crystal's highest filled level lies 0.11 eV below the valence-band top, and the hole gains up to 0.07 eV by exchange with itself.", "No starting structure put a second hole into the first one's distortion, so a state with two may lie lower than any here, which would deepen its level or add one.", "HSE06 often makes so wide a gap too narrow, by a few tenths of an eV or, in the widest, by over 2 eV, so levels may lie further from one edge or both than is given, and one just inside the true gap may be missed.", "The remaining notes are on the crystal's structure and ground state.", "Learned potentials relaxed some other structures of this formula and put them higher, and DFT didn't calculate them, so one may still be lower."]}, "run_times": {"this_property": ["Our DFT code, r²SCAN single point, 2 runs (6 atoms): 7 s (36 k-points) and 8 s (150 k-points) on 4 vCPUs (AMD EPYC).", "Our DFT code, r²SCAN single point with band energies, 2 runs (6 atoms, 36 k-points): 8 s (bands at 12 k-points) and 12 s (bands at 46 k-points) on 4 vCPUs (AMD EPYC).", "Our DFT code, HSE06 single point with band energies (6 atoms, 75 k-points, bands at 2 k-points): 43 s on 16 vCPUs (Intel Xeon).", "Our DFT code, r²SCAN single point with band energies (6 atoms, 72 k-points, bands at 4 k-points): 13 s on 4 vCPUs (Intel Xeon).", "Our DFT code, r²SCAN DFPT Γ-point phonons, permittivity and Born charges with their ground state (6 atoms, 64 k-points, further k-points of its own for the field's response): 15 s on 16 vCPUs (AMD EPYC).", "pydefect, finite-size charge corrections, 11 runs: 2 to 4 s each on 4 vCPUs, summing to 30 s.", "Its runs, timed or not, include those on the perfect crystal, and the semilocal search for the defect's structures."]}}